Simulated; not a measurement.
{"material": "amorphous Sm₀.₆Y₀.₄O₁.₅ on GaN", "family": "amorphous insulators on GaN and silicon carbide", "design": {"channel": "GaN", "host": "Sm", "guest": "Y", "share": 0.4, "nitrogen": 0}, "what": "one periodic stack of amorphous Sm₀.₆Y₀.₄O₁.₅ and GaN(0001), with two interfaces", "formula": "Ga120Sm24Y16H18N120O69", "method": "Quenched from the melt with the learned potential PET-MAD, and partly relaxed in r²SCAN (our DFT code) with the channel's inner planes held. The barriers use this stack's line-up, HSE06 edges for the channel, and dielectric-dependent PBE0 edges for the vibrating glass. The channel is two mirrored halves, whose backs are capped with hydrogen and face each other across a gap.", "check_against_measurements": {"summary": "Barriers for holes were compared with 18 photoemission values from three groups, mostly of simple oxides on GaN. A change of insulator within one group's values was 0.63 eV off, against 1.03 eV for predicting no change, but among the metal oxides alone it was hardly better than predicting no change. Barriers for electrons failed the same check (1.6 eV off, no better than no change), and oxynitrides, the interface's own dipole and the other properties are unchecked.", "properties": {"barrier for holes": {"bar": "missed, with an error in a change of 0.63 eV, where 0.5 was allowed and predicting no change gives 1.03", "least_change_taken_as_resolved": "0.65 eV"}}, "failed": {"barrier for electrons": "an error in a change of 1.63 eV, against a bar of 0.50 and 1.60 for predicting no change"}}, "caveats": ["The learned potential treated Sm as Y. DFT has Sm with its 4f shell in the core, so the edges leave out any 4f levels.", "The hybrid's gaps of these glasses can miss those of real films by about 2 eV either way. Silica's is 9.9 eV against a measured 8.9 (Afanas'ev and Stesmans, 2000), and MgO's barriers on GaN are 2.3 eV for holes and 0.1 for electrons, against a measured 1.2 and 2.8 (Supardan and colleagues, 2019)."], "caution": "Some of these results are doubtful; see the notes after them.", "quench_ps": 13.8, "barriers_ev": {"electrons": 0.911, "holes": 1.09}, "r2scan_gap_at_one_k_point_ev": 1.76, "largest_force_left_ev_angstrom": 0.497, "structure_from_learned_potential": {"lattice_angstrom": [[9.567, 5.524, 0.0], [-9.567, 5.524, 0.0], [0.0, 0.0, 45.992]], "sites_fractional": [["Ga", 0.0013, 0.4984, 0.6082], ["Ga", 0.1737, 0.8329, 0.6115], ["Ga", 0.0039, 0.0007, 0.6103], ["Ga", 0.1722, 0.3359, 0.6099], ["Ga", 0.3354, 0.664, 0.6102], ["Ga", 0.3395, 0.1626, 0.6085], ["Ga", 0.5023, 0.498, 0.6092], ["Ga", 0.6724, 0.8341, 0.6131], ["Ga", 0.5062, 0.9996, 0.6106], ["Ga", 0.6692, 0.3324, 0.6122], ["Ga", 0.8354, 0.6678, 0.6109], ["Ga", 0.8412, 0.1699, 0.6099], ["N", 0.17, 0.6662, 0.596], ["N", 0.3383, 0.9948, 0.5957], ["N", 0.1718, 0.1675, 0.5965], ["N", 0.337, 0.5001, 0.5955], ["N", 0.5051, 0.8322, 0.5973], ["N", 0.5043, 0.3319, 0.5959], ["N", 0.6703, 0.6686, 0.5969], ["N", 0.8366, 0.9999, 0.5966], ["N", 0.6712, 0.1677, 0.597], ["N", 0.8325, 0.5, 0.5966], ["N", 0.0051, 0.8326, 0.5974], ["N", 0.0058, 0.3339, 0.5952], ["Ga", 0.1675, 0.6671, 0.5537], ["Ga", 0.3338, 0.9985, 0.5535], ["Ga", 0.1671, 0.1669, 0.5538], ["Ga", 0.3336, 0.5, 0.5534], ["Ga", 0.5012, 0.8332, 0.5544], ["Ga", 0.5011, 0.3333, 0.5536], ["Ga", 0.6675, 0.6677, 0.5542], ["Ga", 0.8333, 0.9995, 0.5541], ["Ga", 0.6671, 0.1671, 0.5542], ["Ga", 0.8323, 0.4998, 0.5539], ["Ga", 0.0009, 0.833, 0.5543], ["Ga", 0.0008, 0.3331, 0.5532], ["N", 0.0, 0.5, 0.5397], ["N", 0.1667, 0.8333, 0.5397], ["N", 0.0, 0.0, 0.5397], ["N", 0.1667, 0.3333, 0.5397], ["N", 0.3333, 0.6667, 0.5397], ["N", 0.3333, 0.1667, 0.5397], ["N", 0.5, 0.5, 0.5397], ["N", 0.6667, 0.8333, 0.5397], ["N", 0.5, 0.0, 0.5397], ["N", 0.6667, 0.3333, 0.5397], ["N", 0.8333, 0.6667, 0.5397], ["N", 0.8333, 0.1667, 0.5397], ["Ga", 0.0, 0.5, 0.4971], ["Ga", 0.1667, 0.8333, 0.4971], ["Ga", 0.0, 0.0, 0.4971], ["Ga", 0.1667, 0.3333, 0.4971], ["Ga", 0.3333, 0.6667, 0.4971], ["Ga", 0.3333, 0.1667, 0.4971], ["Ga", 0.5, 0.5, 0.4971], ["Ga", 0.6667, 0.8333, 0.4971], ["Ga", 0.5, 0.0, 0.4971], ["Ga", 0.6667, 0.3333, 0.4971], ["Ga", 0.8333, 0.6667, 0.4971], ["Ga", 0.8333, 0.1667, 0.4971], ["N", 0.1667, 0.6667, 0.4832], ["N", 0.3333, 1.0, 0.4832], ["N", 0.1667, 0.1667, 0.4832], ["N", 0.3333, 0.5, 0.4832], ["N", 0.5, 0.8333, 0.4832], ["N", 0.5, 0.3333, 0.4832], ["N", 0.6667, 0.6667, 0.4832], ["N", 0.8333, 1.0, 0.4832], ["N", 0.6667, 0.1667, 0.4832], ["N", 0.8333, 0.5, 0.4832], ["N", 0.0, 0.8333, 0.4832], ["N", 1.0, 0.3333, 0.4832], ["Ga", 0.1667, 0.6667, 0.4406], ["Ga", 0.3333, 1.0, 0.4406], ["Ga", 0.1667, 0.1667, 0.4406], ["Ga", 0.3333, 0.5, 0.4406], ["Ga", 0.5, 0.8333, 0.4406], ["Ga", 0.5, 0.3333, 0.4406], ["Ga", 0.6667, 0.6667, 0.4406], ["Ga", 0.8333, 1.0, 0.4406], ["Ga", 0.6667, 0.1667, 0.4406], ["Ga", 0.8333, 0.5, 0.4406], ["Ga", 0.0, 0.8333, 0.4406], ["Ga", 1.0, 0.3333, 0.4406], ["N", 0.0, 0.5, 0.4267], ["N", 0.1667, 0.8333, 0.4267], ["N", 0.0, 0.0, 0.4267], ["N", 0.1667, 0.3333, 0.4267], ["N", 0.3333, 0.6667, 0.4267], ["N", 0.3333, 0.1667, 0.4267], ["N", 0.5, 0.5, 0.4267], ["N", 0.6667, 0.8333, 0.4267], ["N", 0.5, 0.0, 0.4267], ["N", 0.6667, 0.3333, 0.4267], ["N", 0.8333, 0.6667, 0.4267], ["N", 0.8333, 0.1667, 0.4267], ["Ga", 0.0, 0.5, 0.3842], ["Ga", 0.1667, 0.8333, 0.3842], ["Ga", 0.0, 0.0, 0.3842], ["Ga", 0.1667, 0.3333, 0.3842], ["Ga", 0.3333, 0.6667, 0.3842], ["Ga", 0.3333, 0.1667, 0.3842], ["Ga", 0.5, 0.5, 0.3842], ["Ga", 0.6667, 0.8333, 0.3842], ["Ga", 0.5, 0.0, 0.3842], ["Ga", 0.6667, 0.3333, 0.3842], ["Ga", 0.8333, 0.6667, 0.3842], ["Ga", 0.8333, 0.1667, 0.3842], ["N", 0.1667, 0.6667, 0.3703], ["N", 0.3333, 1.0, 0.3703], ["N", 0.1667, 0.1667, 0.3703], ["N", 0.3333, 0.5, 0.3703], ["N", 0.5, 0.8333, 0.3703], ["N", 0.5, 0.3333, 0.3703], ["N", 0.6667, 0.6667, 0.3703], ["N", 0.8333, 1.0, 0.3703], ["N", 0.6667, 0.1667, 0.3703], ["N", 0.8333, 0.5, 0.3703], ["N", 0.0, 0.8333, 0.3703], ["N", 1.0, 0.3333, 0.3703], ["H", 0.3333, 1.0, 0.3481], ["H", 0.1667, 0.1667, 0.3481], ["H", 0.3333, 0.5, 0.3481], ["H", 0.5, 0.8333, 0.3481], ["H", 0.6667, 0.6667, 0.3481], ["H", 0.6667, 0.1667, 0.3481], ["H", 0.8333, 0.5, 0.3481], ["H", 0.0, 0.8333, 0.3481], ["H", 1.0, 0.3333, 0.3481], ["Ga", 0.0004, 0.5046, 0.9988], ["Ga", 0.1663, 0.8386, 0.0004], ["Ga", 0.9968, 0.0026, 0.996], ["Ga", 0.1646, 0.335, 0.9981], ["Ga", 0.3322, 0.6688, 0.0077], ["Ga", 0.3305, 0.1687, 0.9999], ["Ga", 0.5043, 0.5094, 0.9984], ["Ga", 0.6661, 0.8402, 0.0017], ["Ga", 0.4964, 0.002, 0.0021], ["Ga", 0.6663, 0.3356, 0.0075], ["Ga", 0.8347, 0.6714, 0.9993], ["Ga", 0.8359, 0.1737, 0.9997], ["N", 0.1654, 0.67, 0.0146], ["N", 0.3317, 0.005, 0.015], ["N", 0.164, 0.1689, 0.0129], ["N", 0.3337, 0.501, 0.0136], ["N", 0.4973, 0.8361, 0.0159], ["N", 0.4991, 0.3386, 0.0135], ["N", 0.668, 0.6717, 0.0141], ["N", 0.8345, 0.0066, 0.0139], ["N", 0.6663, 0.1686, 0.0151], ["N", 0.8338, 0.5034, 0.0142], ["N", 0.9991, 0.8383, 0.0135], ["N", 0.0024, 0.3399, 0.0137], ["Ga", 0.1649, 0.6672, 0.0573], ["Ga", 0.3326, 0.0006, 0.0568], ["Ga", 0.165, 0.1659, 0.0554], ["Ga", 0.333, 0.4979, 0.0568], ["Ga", 0.5012, 0.8346, 0.0581], ["Ga", 0.498, 0.3337, 0.0569], ["Ga", 0.6671, 0.6671, 0.0562], ["Ga", 0.8351, 0.0014, 0.056], ["Ga", 0.6675, 0.1657, 0.0575], ["Ga", 0.8354, 0.5024, 0.0571], ["Ga", 0.9997, 0.8351, 0.0557], ["Ga", 0.0007, 0.3342, 0.0559], ["N", 0.0, 0.5, 0.0704], ["N", 0.1667, 0.8333, 0.0704], ["N", 0.0, 0.0, 0.0704], ["N", 0.1667, 0.3333, 0.0704], ["N", 0.3333, 0.6667, 0.0704], ["N", 0.3333, 0.1667, 0.0704], ["N", 0.5, 0.5, 0.0704], ["N", 0.6667, 0.8333, 0.0704], ["N", 0.5, 0.0, 0.0704], ["N", 0.6667, 0.3333, 0.0704], ["N", 0.8333, 0.6667, 0.0704], ["N", 0.8333, 0.1667, 0.0704], ["Ga", 0.0, 0.5, 0.1129], ["Ga", 0.1667, 0.8333, 0.1129], ["Ga", 0.0, 0.0, 0.1129], ["Ga", 0.1667, 0.3333, 0.1129], ["Ga", 0.3333, 0.6667, 0.1129], ["Ga", 0.3333, 0.1667, 0.1129], ["Ga", 0.5, 0.5, 0.1129], ["Ga", 0.6667, 0.8333, 0.1129], ["Ga", 0.5, 0.0, 0.1129], ["Ga", 0.6667, 0.3333, 0.1129], ["Ga", 0.8333, 0.6667, 0.1129], ["Ga", 0.8333, 0.1667, 0.1129], ["N", 0.1667, 0.6667, 0.1269], ["N", 0.3333, 1.0, 0.1269], ["N", 0.1667, 0.1667, 0.1269], ["N", 0.3333, 0.5, 0.1269], ["N", 0.5, 0.8333, 0.1269], ["N", 0.5, 0.3333, 0.1269], ["N", 0.6667, 0.6667, 0.1269], ["N", 0.8333, 1.0, 0.1269], ["N", 0.6667, 0.1667, 0.1269], ["N", 0.8333, 0.5, 0.1269], ["N", 0.0, 0.8333, 0.1269], ["N", 1.0, 0.3333, 0.1269], ["Ga", 0.1667, 0.6667, 0.1694], ["Ga", 0.3333, 1.0, 0.1694], ["Ga", 0.1667, 0.1667, 0.1694], ["Ga", 0.3333, 0.5, 0.1694], ["Ga", 0.5, 0.8333, 0.1694], ["Ga", 0.5, 0.3333, 0.1694], ["Ga", 0.6667, 0.6667, 0.1694], ["Ga", 0.8333, 1.0, 0.1694], ["Ga", 0.6667, 0.1667, 0.1694], ["Ga", 0.8333, 0.5, 0.1694], ["Ga", 0.0, 0.8333, 0.1694], ["Ga", 1.0, 0.3333, 0.1694], ["N", 0.0, 0.5, 0.1833], ["N", 0.1667, 0.8333, 0.1833], ["N", 0.0, 0.0, 0.1833], ["N", 0.1667, 0.3333, 0.1833], ["N", 0.3333, 0.6667, 0.1833], ["N", 0.3333, 0.1667, 0.1833], ["N", 0.5, 0.5, 0.1833], ["N", 0.6667, 0.8333, 0.1833], ["N", 0.5, 0.0, 0.1833], ["N", 0.6667, 0.3333, 0.1833], ["N", 0.8333, 0.6667, 0.1833], ["N", 0.8333, 0.1667, 0.1833], ["Ga", 0.0, 0.5, 0.2259], ["Ga", 0.1667, 0.8333, 0.2259], ["Ga", 0.0, 0.0, 0.2259], ["Ga", 0.1667, 0.3333, 0.2259], ["Ga", 0.3333, 0.6667, 0.2259], ["Ga", 0.3333, 0.1667, 0.2259], ["Ga", 0.5, 0.5, 0.2259], ["Ga", 0.6667, 0.8333, 0.2259], ["Ga", 0.5, 0.0, 0.2259], ["Ga", 0.6667, 0.3333, 0.2259], ["Ga", 0.8333, 0.6667, 0.2259], ["Ga", 0.8333, 0.1667, 0.2259], ["N", 0.1667, 0.6667, 0.2398], ["N", 0.3333, 1.0, 0.2398], ["N", 0.1667, 0.1667, 0.2398], ["N", 0.3333, 0.5, 0.2398], ["N", 0.5, 0.8333, 0.2398], ["N", 0.5, 0.3333, 0.2398], ["N", 0.6667, 0.6667, 0.2398], ["N", 0.8333, 1.0, 0.2398], ["N", 0.6667, 0.1667, 0.2398], ["N", 0.8333, 0.5, 0.2398], ["N", 0.0, 0.8333, 0.2398], ["N", 1.0, 0.3333, 0.2398], ["H", 0.3333, 1.0, 0.262], ["H", 0.1667, 0.1667, 0.262], ["H", 0.3333, 0.5, 0.262], ["H", 0.5, 0.8333, 0.262], ["H", 0.6667, 0.6667, 0.262], ["H", 0.6667, 0.1667, 0.262], ["H", 0.8333, 0.5, 0.262], ["H", 0.0, 0.8333, 0.262], ["H", 1.0, 0.3333, 0.262], ["O", 0.5584, 0.8896, 0.7627], ["O", 0.4586, 0.4804, 0.8407], ["Sm", 0.8728, 0.8675, 0.682], ["O", 0.2092, 0.2276, 0.823], ["Y", 0.4997, 0.3786, 0.7418], ["O", 0.1891, 0.2341, 0.8915], ["O", 0.1714, 0.3468, 0.9582], ["O", 0.2979, 0.6586, 0.7949], ["O", 0.7387, 0.9033, 0.7139], ["O", 0.1363, 0.7238, 0.8485], ["O", 0.7385, 0.9123, 0.9081], ["Sm", 0.1374, 0.9178, 0.7309], ["O", 0.8596, 0.1859, 0.6497], ["O", 0.4963, 0.0044, 0.9631], ["Y", 0.0343, 0.5112, 0.8641], ["Y", 0.7001, 0.1911, 0.8712], ["O", 0.8353, 0.6724, 0.653], ["Y", 0.693, 0.5087, 0.8794], ["O", 0.5514, 0.5639, 0.7097], ["Sm", 0.8754, 0.8984, 0.7979], ["O", 0.4042, 0.2777, 0.6995], ["O", 0.6331, 0.3323, 0.8489], ["Sm", 0.366, 0.9052, 0.8678], ["O", 0.3848, 0.6967, 0.7131], ["O", 0.9273, 0.0731, 0.7712], ["O", 0.9081, 0.1965, 0.7122], ["Sm", 0.658, 0.4989, 0.6771], ["O", 0.3119, 0.129, 0.7579], ["O", 0.5196, 0.9991, 0.6522], ["Sm", 0.0398, 0.2198, 0.8521], ["O", 0.7786, 0.7163, 0.7692], ["Sm", 0.2564, 0.0686, 0.8038], ["Y", 0.0323, 0.8459, 0.8605], ["Sm", 0.2823, 0.4538, 0.8026], ["O", 0.1949, 0.8682, 0.9013], ["O", 0.8911, 0.1964, 0.8994], ["Y", 0.4977, 0.1643, 0.6797], ["Sm", 0.8636, 0.5821, 0.7483], ["O", 0.5204, 0.0436, 0.9034], ["Y", 0.6944, 0.8139, 0.8643], ["O", 0.181, 0.4492, 0.8452], ["Sm", 0.0144, 0.3688, 0.9326], ["O", 0.0599, 0.8811, 0.8081], ["O", 0.8857, 0.3002, 0.8424], ["Sm", 0.7475, 0.3262, 0.8051], ["O", 0.3391, 0.1779, 0.9598], ["O", 0.3493, 0.9353, 0.7953], ["O", 0.9872, 0.4901, 0.6476], ["Sm", 0.3419, 0.0078, 0.9351], ["O", 0.9387, 0.746, 0.7104], ["O", 0.8349, 0.6678, 0.9599], ["O", 0.4889, 0.3361, 0.9009], ["Y", 0.0136, 0.3552, 0.6778], ["Sm", 0.6315, 0.5757, 0.8064], ["Sm", 0.0105, 0.698, 0.9306], ["O", 0.658, 0.1641, 0.7735], ["O", 0.5988, 0.079, 0.7117], ["Sm", 0.6944, 0.7201, 0.9359], ["O", 0.5078, 0.5217, 0.9588], ["O", 0.5793, 0.6259, 0.895], ["O", 0.2857, 0.0411, 0.8513], ["Y", 0.3495, 0.343, 0.9337], ["O", 0.3185, 0.9538, 0.7095], ["O", 0.6435, 0.8473, 0.963], ["Sm", 0.5805, 0.7254, 0.7395], ["O", 0.3401, 0.1325, 0.6477], ["Y", 0.4566, 0.0224, 0.7515], ["O", 0.0164, 0.0063, 0.6502], ["Sm", 0.4963, 0.8548, 0.8083], ["O", 0.6351, 0.4127, 0.782], ["O", 0.3355, 0.6578, 0.6504], ["O", 0.1149, 0.7288, 0.7528], ["Y", 0.3581, 0.5575, 0.8754], ["Sm", 0.3595, 0.8263, 0.6773], ["Y", 0.7575, 0.0786, 0.7459], ["O", 0.0729, 0.0477, 0.7087], ["O", 0.832, 0.1996, 0.9607], ["Sm", 0.712, 0.0316, 0.6772], ["O", 0.1833, 0.3445, 0.6508], ["Sm", 0.9684, 0.0308, 0.9118], ["O", 0.6941, 0.8503, 0.6534], ["Y", 0.0856, 0.2153, 0.7382], ["O", 0.1689, 0.5252, 0.9013], ["O", 0.9812, 0.005, 0.9568], ["Y", 0.1352, 0.7155, 0.7993], ["Y", 0.3744, 0.5269, 0.6795], ["O", 0.7927, 0.6797, 0.8467], ["O", 0.468, 0.5316, 0.7721], ["O", 0.1764, 0.8424, 0.9613], ["Sm", 0.1921, 0.5693, 0.7392], ["O", 0.8811, 0.5063, 0.8968], ["O", 0.578, 0.0287, 0.8425], ["Y", 0.2034, 0.1757, 0.6715], ["O", 0.0067, 0.5259, 0.9597], ["O", 0.1977, 0.3929, 0.7084], ["Sm", 0.375, 0.2626, 0.8607], ["O", 0.5015, 0.4927, 0.6489], ["O", 0.1375, 0.388, 0.7676], ["Sm", 0.0078, 0.6548, 0.6737], ["O", 0.1849, 0.8165, 0.6523], ["O", 0.0299, 0.53, 0.7082], ["O", 0.9297, 0.9857, 0.855], ["O", 0.6647, 0.8045, 0.8161], ["O", 0.4512, 0.7608, 0.8592], ["O", 0.6571, 0.328, 0.6528], ["Sm", 0.6698, 0.0262, 0.9359], ["O", 0.9099, 0.8009, 0.9038], ["O", 0.697, 0.4285, 0.7205], ["O", 0.9265, 0.5255, 0.792]]}, "structure_after_r2scan": {"lattice_angstrom": [[9.567, 5.524, 0.0], [-9.567, 5.524, 0.0], [0.0, 0.0, 45.992]], "sites_fractional": [["Ga", 0.0031, 0.502, 0.6083], ["Ga", 0.1732, 0.8362, 0.6105], ["Ga", 0.0017, 0.0016, 0.6093], ["Ga", 0.1698, 0.3357, 0.6094], ["Ga", 0.3348, 0.6672, 0.6097], ["Ga", 0.3373, 0.1668, 0.6079], ["Ga", 0.5005, 0.4991, 0.6089], ["Ga", 0.6691, 0.8337, 0.6102], ["Ga", 0.5027, 0.0025, 0.6088], ["Ga", 0.6694, 0.3358, 0.6102], ["Ga", 0.8376, 0.6702, 0.6093], ["Ga", 0.8387, 0.1711, 0.6077], ["N", 0.17, 0.6692, 0.5955], ["N", 0.3362, 0.9995, 0.595], ["N", 0.1691, 0.1685, 0.5957], ["N", 0.3354, 0.5016, 0.5955], ["N", 0.5028, 0.8347, 0.5962], ["N", 0.5034, 0.3347, 0.5951], ["N", 0.6695, 0.6678, 0.5961], ["N", 0.835, 0.001, 0.5955], ["N", 0.6694, 0.1699, 0.5956], ["N", 0.835, 0.5023, 0.5958], ["N", 0.0053, 0.8356, 0.5962], ["N", 0.0053, 0.3367, 0.5948], ["Ga", 0.1675, 0.6675, 0.5536], ["Ga", 0.3334, 0.9993, 0.5532], ["Ga", 0.1668, 0.1671, 0.5536], ["Ga", 0.3333, 0.5002, 0.5535], ["Ga", 0.5004, 0.8334, 0.5539], ["Ga", 0.5008, 0.3337, 0.5534], ["Ga", 0.6671, 0.667, 0.5537], ["Ga", 0.8333, 0.9997, 0.5535], ["Ga", 0.6667, 0.1674, 0.5535], ["Ga", 0.8331, 0.5001, 0.5536], ["Ga", 0.0011, 0.8337, 0.5538], ["Ga", 0.0012, 0.334, 0.5531], ["N", 0.0, 0.5, 0.5397], ["N", 0.1667, 0.8333, 0.5397], ["N", 0.0, 0.0, 0.5397], ["N", 0.1667, 0.3333, 0.5397], ["N", 0.3333, 0.6667, 0.5397], ["N", 0.3333, 0.1667, 0.5397], ["N", 0.5, 0.5, 0.5397], ["N", 0.6667, 0.8333, 0.5397], ["N", 0.5, 0.0, 0.5397], ["N", 0.6667, 0.3333, 0.5397], ["N", 0.8333, 0.6667, 0.5397], ["N", 0.8333, 0.1667, 0.5397], ["Ga", 0.0, 0.5, 0.4971], ["Ga", 0.1667, 0.8333, 0.4971], ["Ga", 0.0, 0.0, 0.4971], ["Ga", 0.1667, 0.3333, 0.4971], ["Ga", 0.3333, 0.6667, 0.4971], ["Ga", 0.3333, 0.1667, 0.4971], ["Ga", 0.5, 0.5, 0.4971], ["Ga", 0.6667, 0.8333, 0.4971], ["Ga", 0.5, 0.0, 0.4971], ["Ga", 0.6667, 0.3333, 0.4971], ["Ga", 0.8333, 0.6667, 0.4971], ["Ga", 0.8333, 0.1667, 0.4971], ["N", 0.1667, 0.6667, 0.4832], ["N", 0.3333, 1.0, 0.4832], ["N", 0.1667, 0.1667, 0.4832], ["N", 0.3333, 0.5, 0.4832], ["N", 0.5, 0.8333, 0.4832], ["N", 0.5, 0.3333, 0.4832], ["N", 0.6667, 0.6667, 0.4832], ["N", 0.8333, 1.0, 0.4832], ["N", 0.6667, 0.1667, 0.4832], ["N", 0.8333, 0.5, 0.4832], ["N", 0.0, 0.8333, 0.4832], ["N", 1.0, 0.3333, 0.4832], ["Ga", 0.1667, 0.6667, 0.4406], ["Ga", 0.3333, 1.0, 0.4406], ["Ga", 0.1667, 0.1667, 0.4406], ["Ga", 0.3333, 0.5, 0.4406], ["Ga", 0.5, 0.8333, 0.4406], ["Ga", 0.5, 0.3333, 0.4406], ["Ga", 0.6667, 0.6667, 0.4406], ["Ga", 0.8333, 1.0, 0.4406], ["Ga", 0.6667, 0.1667, 0.4406], ["Ga", 0.8333, 0.5, 0.4406], ["Ga", 0.0, 0.8333, 0.4406], ["Ga", 1.0, 0.3333, 0.4406], ["N", 0.0, 0.5, 0.4267], ["N", 0.1667, 0.8333, 0.4267], ["N", 0.0, 0.0, 0.4267], ["N", 0.1667, 0.3333, 0.4267], ["N", 0.3333, 0.6667, 0.4267], ["N", 0.3333, 0.1667, 0.4267], ["N", 0.5, 0.5, 0.4267], ["N", 0.6667, 0.8333, 0.4267], ["N", 0.5, 0.0, 0.4267], ["N", 0.6667, 0.3333, 0.4267], ["N", 0.8333, 0.6667, 0.4267], ["N", 0.8333, 0.1667, 0.4267], ["Ga", 0.0, 0.5, 0.3842], ["Ga", 0.1667, 0.8333, 0.3842], ["Ga", 0.0, 0.0, 0.3842], ["Ga", 0.1667, 0.3333, 0.3842], ["Ga", 0.3333, 0.6667, 0.3842], ["Ga", 0.3333, 0.1667, 0.3842], ["Ga", 0.5, 0.5, 0.3842], ["Ga", 0.6667, 0.8333, 0.3842], ["Ga", 0.5, 0.0, 0.3842], ["Ga", 0.6667, 0.3333, 0.3842], ["Ga", 0.8333, 0.6667, 0.3842], ["Ga", 0.8333, 0.1667, 0.3842], ["N", 0.1667, 0.6667, 0.3703], ["N", 0.3333, 1.0, 0.3703], ["N", 0.1667, 0.1667, 0.3703], ["N", 0.3333, 0.5, 0.3703], ["N", 0.5, 0.8333, 0.3703], ["N", 0.5, 0.3333, 0.3703], ["N", 0.6667, 0.6667, 0.3703], ["N", 0.8333, 1.0, 0.3703], ["N", 0.6667, 0.1667, 0.3703], ["N", 0.8333, 0.5, 0.3703], ["N", 0.0, 0.8333, 0.3703], ["N", 1.0, 0.3333, 0.3703], ["H", 0.3333, 1.0, 0.3481], ["H", 0.1667, 0.1667, 0.3481], ["H", 0.3333, 0.5, 0.3481], ["H", 0.5, 0.8333, 0.3481], ["H", 0.6667, 0.6667, 0.3481], ["H", 0.6667, 0.1667, 0.3481], ["H", 0.8333, 0.5, 0.3481], ["H", 0.0, 0.8333, 0.3481], ["H", 1.0, 0.3333, 0.3481], ["Ga", 0.0003, 0.4993, 0.9989], ["Ga", 0.1676, 0.8347, 0.9994], ["Ga", 0.996, 0.9987, 0.9978], ["Ga", 0.169, 0.3347, 0.9986], ["Ga", 0.3331, 0.668, 0.0075], ["Ga", 0.3304, 0.1684, 0.0004], ["Ga", 0.5049, 0.5049, 0.0008], ["Ga", 0.6661, 0.8382, 0.0018], ["Ga", 0.4987, 0.0027, 0.001], ["Ga", 0.6673, 0.3341, 0.0073], ["Ga", 0.8378, 0.6686, 0.9995], ["Ga", 0.8368, 0.1718, 0.9995], ["N", 0.1653, 0.6669, 0.0145], ["N", 0.3322, 0.0029, 0.0144], ["N", 0.1633, 0.1666, 0.0134], ["N", 0.3357, 0.5013, 0.0144], ["N", 0.4979, 0.8362, 0.0156], ["N", 0.4999, 0.335, 0.0146], ["N", 0.6712, 0.6714, 0.0142], ["N", 0.8338, 0.0042, 0.0142], ["N", 0.6682, 0.1679, 0.015], ["N", 0.8352, 0.5008, 0.0145], ["N", 0.002, 0.8357, 0.0137], ["N", 0.0045, 0.3364, 0.0139], ["Ga", 0.1647, 0.667, 0.057], ["Ga", 0.3326, 0.0001, 0.0563], ["Ga", 0.165, 0.1659, 0.0557], ["Ga", 0.3329, 0.4981, 0.0571], ["Ga", 0.5011, 0.8349, 0.0577], ["Ga", 0.4984, 0.333, 0.0573], ["Ga", 0.6681, 0.6677, 0.0563], ["Ga", 0.8347, 0.0012, 0.0561], ["Ga", 0.6675, 0.1655, 0.0573], ["Ga", 0.8353, 0.502, 0.0571], ["Ga", 0.0004, 0.8345, 0.0558], ["Ga", 0.0008, 0.3336, 0.0559], ["N", 0.0, 0.5, 0.0704], ["N", 0.1667, 0.8333, 0.0704], ["N", 0.0, 0.0, 0.0704], ["N", 0.1667, 0.3333, 0.0704], ["N", 0.3333, 0.6667, 0.0704], ["N", 0.3333, 0.1667, 0.0704], ["N", 0.5, 0.5, 0.0704], ["N", 0.6667, 0.8333, 0.0704], ["N", 0.5, 0.0, 0.0704], ["N", 0.6667, 0.3333, 0.0704], ["N", 0.8333, 0.6667, 0.0704], ["N", 0.8333, 0.1667, 0.0704], ["Ga", 0.0, 0.5, 0.1129], ["Ga", 0.1667, 0.8333, 0.1129], ["Ga", 0.0, 0.0, 0.1129], ["Ga", 0.1667, 0.3333, 0.1129], ["Ga", 0.3333, 0.6667, 0.1129], ["Ga", 0.3333, 0.1667, 0.1129], ["Ga", 0.5, 0.5, 0.1129], ["Ga", 0.6667, 0.8333, 0.1129], ["Ga", 0.5, 0.0, 0.1129], ["Ga", 0.6667, 0.3333, 0.1129], ["Ga", 0.8333, 0.6667, 0.1129], ["Ga", 0.8333, 0.1667, 0.1129], ["N", 0.1667, 0.6667, 0.1269], ["N", 0.3333, 1.0, 0.1269], ["N", 0.1667, 0.1667, 0.1269], ["N", 0.3333, 0.5, 0.1269], ["N", 0.5, 0.8333, 0.1269], ["N", 0.5, 0.3333, 0.1269], ["N", 0.6667, 0.6667, 0.1269], ["N", 0.8333, 1.0, 0.1269], ["N", 0.6667, 0.1667, 0.1269], ["N", 0.8333, 0.5, 0.1269], ["N", 0.0, 0.8333, 0.1269], ["N", 1.0, 0.3333, 0.1269], ["Ga", 0.1667, 0.6667, 0.1694], ["Ga", 0.3333, 1.0, 0.1694], ["Ga", 0.1667, 0.1667, 0.1694], ["Ga", 0.3333, 0.5, 0.1694], ["Ga", 0.5, 0.8333, 0.1694], ["Ga", 0.5, 0.3333, 0.1694], ["Ga", 0.6667, 0.6667, 0.1694], ["Ga", 0.8333, 1.0, 0.1694], ["Ga", 0.6667, 0.1667, 0.1694], ["Ga", 0.8333, 0.5, 0.1694], ["Ga", 0.0, 0.8333, 0.1694], ["Ga", 1.0, 0.3333, 0.1694], ["N", 0.0, 0.5, 0.1833], ["N", 0.1667, 0.8333, 0.1833], ["N", 0.0, 0.0, 0.1833], ["N", 0.1667, 0.3333, 0.1833], ["N", 0.3333, 0.6667, 0.1833], ["N", 0.3333, 0.1667, 0.1833], ["N", 0.5, 0.5, 0.1833], ["N", 0.6667, 0.8333, 0.1833], ["N", 0.5, 0.0, 0.1833], ["N", 0.6667, 0.3333, 0.1833], ["N", 0.8333, 0.6667, 0.1833], ["N", 0.8333, 0.1667, 0.1833], ["Ga", 0.0, 0.5, 0.2259], ["Ga", 0.1667, 0.8333, 0.2259], ["Ga", 0.0, 0.0, 0.2259], ["Ga", 0.1667, 0.3333, 0.2259], ["Ga", 0.3333, 0.6667, 0.2259], ["Ga", 0.3333, 0.1667, 0.2259], ["Ga", 0.5, 0.5, 0.2259], ["Ga", 0.6667, 0.8333, 0.2259], ["Ga", 0.5, 0.0, 0.2259], ["Ga", 0.6667, 0.3333, 0.2259], ["Ga", 0.8333, 0.6667, 0.2259], ["Ga", 0.8333, 0.1667, 0.2259], ["N", 0.1667, 0.6667, 0.2398], ["N", 0.3333, 1.0, 0.2398], ["N", 0.1667, 0.1667, 0.2398], ["N", 0.3333, 0.5, 0.2398], ["N", 0.5, 0.8333, 0.2398], ["N", 0.5, 0.3333, 0.2398], ["N", 0.6667, 0.6667, 0.2398], ["N", 0.8333, 1.0, 0.2398], ["N", 0.6667, 0.1667, 0.2398], ["N", 0.8333, 0.5, 0.2398], ["N", 0.0, 0.8333, 0.2398], ["N", 1.0, 0.3333, 0.2398], ["H", 0.3333, 1.0, 0.262], ["H", 0.1667, 0.1667, 0.262], ["H", 0.3333, 0.5, 0.262], ["H", 0.5, 0.8333, 0.262], ["H", 0.6667, 0.6667, 0.262], ["H", 0.6667, 0.1667, 0.262], ["H", 0.8333, 0.5, 0.262], ["H", 0.0, 0.8333, 0.262], ["H", 1.0, 0.3333, 0.262], ["O", 0.5042, 0.8596, 0.7593], ["O", 0.4042, 0.475, 0.8406], ["Sm", 0.8524, 0.8578, 0.6812], ["O", 0.1571, 0.2041, 0.8243], ["Y", 0.4471, 0.3394, 0.74], ["O", 0.2143, 0.3097, 0.8945], ["O", 0.1918, 0.353, 0.9591], ["O", 0.2514, 0.6359, 0.7938], ["O", 0.6946, 0.8759, 0.7119], ["O", 0.0951, 0.7075, 0.8503], ["O", 0.7245, 0.8731, 0.9063], ["Sm", 0.0638, 0.871, 0.7399], ["O", 0.8503, 0.1874, 0.6472], ["O", 0.5061, 0.0162, 0.9622], ["Y", 0.9588, 0.4755, 0.8579], ["Y", 0.6192, 0.1952, 0.8748], ["O", 0.8463, 0.6795, 0.6503], ["Y", 0.666, 0.5026, 0.8805], ["O", 0.5124, 0.5249, 0.7097], ["Sm", 0.8272, 0.8746, 0.7986], ["O", 0.356, 0.2094, 0.703], ["O", 0.5738, 0.3392, 0.8437], ["Sm", 0.3176, 0.886, 0.8687], ["O", 0.3533, 0.6645, 0.7112], ["O", 0.8738, 0.0404, 0.7675], ["O", 0.8676, 0.172, 0.7098], ["Sm", 0.6626, 0.5126, 0.6767], ["O", 0.2658, 0.1111, 0.7575], ["O", 0.5105, 0.0107, 0.6493], ["Sm", 0.9749, 0.1841, 0.8551], ["O", 0.7389, 0.6842, 0.769], ["Sm", 0.2195, 0.0509, 0.8045], ["Y", 0.9838, 0.8197, 0.8579], ["Sm", 0.2295, 0.4242, 0.8031], ["O", 0.1438, 0.8949, 0.9035], ["O", 0.9116, 0.1516, 0.9029], ["Y", 0.504, 0.1834, 0.6776], ["Sm", 0.8011, 0.52, 0.7458], ["O", 0.4985, 0.0106, 0.9024], ["Y", 0.6386, 0.7772, 0.8636], ["O", 0.1156, 0.423, 0.8462], ["Sm", 0.0241, 0.3484, 0.9316], ["O", 0.0187, 0.8537, 0.805], ["O", 0.807, 0.2382, 0.8475], ["Sm", 0.6825, 0.2698, 0.8078], ["O", 0.3353, 0.1843, 0.9609], ["O", 0.2841, 0.8976, 0.7882], ["O", 0.0021, 0.5019, 0.6478], ["Sm", 0.3407, 0.0199, 0.935], ["O", 0.8701, 0.695, 0.7102], ["O", 0.8407, 0.6555, 0.9603], ["O", 0.4668, 0.2658, 0.901], ["Y", 0.995, 0.3437, 0.677], ["Sm", 0.5881, 0.5338, 0.8071], ["Sm", 0.0135, 0.6722, 0.9291], ["O", 0.605, 0.1271, 0.7707], ["O", 0.535, 0.0326, 0.7076], ["Sm", 0.6807, 0.6929, 0.9377], ["O", 0.5123, 0.5071, 0.9617], ["O", 0.5188, 0.5689, 0.8995], ["O", 0.2262, 0.0208, 0.8528], ["Y", 0.3662, 0.3552, 0.9322], ["O", 0.226, 0.8609, 0.715], ["O", 0.6378, 0.8375, 0.9631], ["Sm", 0.5473, 0.6935, 0.7408], ["O", 0.3397, 0.1542, 0.6471], ["Y", 0.4009, 0.9981, 0.7474], ["O", 0.0041, 0.0041, 0.6491], ["Sm", 0.4494, 0.8425, 0.8064], ["O", 0.6095, 0.3849, 0.7768], ["O", 0.3365, 0.6635, 0.6495], ["O", 0.029, 0.659, 0.7565], ["Y", 0.292, 0.5348, 0.876], ["Sm", 0.357, 0.8318, 0.6792], ["Y", 0.7056, 0.0454, 0.7426], ["O", 0.036, 0.0143, 0.7096], ["O", 0.8355, 0.1913, 0.9604], ["Sm", 0.695, 0.0234, 0.6737], ["O", 0.1724, 0.3362, 0.65], ["Sm", 0.9662, 0.9798, 0.9134], ["O", 0.681, 0.8421, 0.6501], ["Y", 0.0424, 0.1885, 0.7372], ["O", 0.1129, 0.5435, 0.9005], ["O", 0.9698, 0.9821, 0.9587], ["Y", 0.0834, 0.6823, 0.8012], ["Y", 0.3505, 0.5132, 0.6776], ["O", 0.747, 0.6573, 0.8456], ["O", 0.4173, 0.4866, 0.7718], ["O", 0.1814, 0.8287, 0.9603], ["Sm", 0.1625, 0.5571, 0.7402], ["O", 0.7917, 0.4112, 0.8913], ["O", 0.502, 0.0419, 0.8387], ["Y", 0.1839, 0.1606, 0.6733], ["O", 0.0051, 0.5057, 0.96], ["O", 0.1711, 0.3545, 0.7062], ["Sm", 0.336, 0.2581, 0.8608], ["O", 0.4948, 0.4931, 0.6486], ["O", 0.0834, 0.3594, 0.7656], ["Sm", 0.0161, 0.6656, 0.676], ["O", 0.1892, 0.83, 0.6505], ["O", 0.9909, 0.498, 0.7083], ["O", 0.8765, 0.9467, 0.8509], ["O", 0.6101, 0.7746, 0.815], ["O", 0.4193, 0.7501, 0.8602], ["O", 0.6634, 0.3423, 0.6503], ["Sm", 0.6751, 0.0151, 0.9335], ["O", 0.8565, 0.7177, 0.9005], ["O", 0.6387, 0.3637, 0.714], ["O", 0.8886, 0.4831, 0.8111]]}, "definitions": "The barrier for holes is the channel's valence edge less the insulator's, and that for electrons is the insulator's conduction edge less the channel's. By our own rule, the glass's valence edge passes over one filled level for every 20 anions, which in oxides usually puts it 0.2 to 0.7 eV under the highest, and with nitrogen can put it further. Its conduction edge passes over up to as many empty levels that are spread over fewer than ten atoms.", "notes_on_the_results": {"known_limit": "Against 12 measured cases on GaN and SiC, ten of this method's conduction edges were within about 0.8 eV, as often high as low. MgO's was about 3 eV too low, and that of an oxide of Al and Ti 1.5 eV too high. So a change in the barrier for electrons between insulators was no better than predicting none. Where our DFT code holds a lanthanide's 4f shell in the core, it uses pslibrary's PAW files with an added f projector. That projector was set by agreement with VASP, so a repeat in VASP isn't wholly independent. "}, "run_times": ["r²SCAN and HSE06 on the channel's crystal in our DFT code (4 atoms): 11 s on 16 vCPUs (Intel Xeon).", "melt, quench and vibrations of the glass with PET-MAD, 6 runs (100 atoms): 1,349 to 2,291 s each on 4 vCPUs (AMD EPYC).", "r²SCAN relaxation of the glass in our DFT code, 6 runs (100 atoms): 119 to 836 s each on 16 vCPUs (AMD EPYC, Intel Xeon).", "levels of the glass in our DFT code, once with HSE06 and twice with dielectric-dependent PBE0, 6 runs (100 atoms): 245 to 994 s each on 16 vCPUs (AMD EPYC, Intel Xeon).", "melt and quench of the insulator on the channel with PET-MAD, 10 runs (277 atoms): 1,003 to 1,555 s each on 16 vCPUs (AMD EPYC).", "r²SCAN relaxation of the stack in our DFT code, 10 runs (367 atoms): 505 to 1,179 s each on 16 vCPUs (AMD EPYC, Intel Xeon)."]}